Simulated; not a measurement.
{"formula": "CuZnPdF6", "space_group": "C2/c", "property": "orbital make-up of the electronic states", "method": {"name": "r²SCAN+U (U = 3 eV on Cu), with Löwdin's projections of the states", "program": "our DFT code", "known_error": "In our tests on eleven compounds of Cr to Ni, VASP's U, which acts on other orbitals than our DFT code's, gave the d states 1 to 9 points more of the valence edge, in one made the lowest empty state another band's, and moved the d states' centre up by up to 0.4 eV and the anion's p down by up to 0.6 in the five where those were compared, while another choice of orbitals often changes a share by 10 to 60% of itself."}, "notes": ["Our DFT code projects the states on free atoms' orbitals, made orthogonal by Löwdin's method, and our own script averages over energy, so counts and shares are approximate.", "A shell's centre is the mean energy of the middle 80% of its filled states, over all its element's atoms, and its marks are the means around their 10% and 90% points. Its count includes its share of the bonds, so a formally empty shell has one too.", "What a shell has below the lowest energy that is counted, as in the 2s bands of N, O and F, is left out, so its count can be short.", "In our tests against measurement (in arXiv:1505.05245 and arXiv:2007.11150), r²SCAN put the d states of Zn and Cd 1.6 to 3.2 eV too high.", "Energies are from the valence-band top, and states are counted down to −12 eV, or −17 for Zn 3d. A shell may have gaps between its marks, so its centre is a mean and needn't be a level. Weight in a distant band can pull a mark far out, and the centre too.", "The U lowers the filled states of the shell that it acts on and raises the empty ones, so these figures depend on its size.", "The shares of the highest filled and the lowest empty state are means over any states that are degenerate with them. Those within 0.3 eV can differ, since a flatter band nearby can outweigh that state.", "The rest of the states lies in shells that aren't named, such as most elements' outer s, or in no orbital, as between the atoms. Most metals' empty p shells aren't projected on, so their neighbours' counts and shares take in part of that weight.", "The remaining notes are on the crystal's structure and ground state.", "r²SCAN+U can choose the wrong magnetic order, or give one to a crystal that really has none.", "Where Cu is beyond divalent, the gap and the moments can be false: r²SCAN with a U gave both to LaCuO₃, whose films are paramagnetic metals (Wang et al., arXiv:2504.07369, 2025).", "With a U, an order of the d orbitals can distort a crystal far more than it really does."], "caution": "The crystal's structure or ground state is in some doubt; see the notes after the results.", "structure": {"cell": {"a": 5.38, "b": 8.85, "c": 9.219, "beta": 92.05}, "sites": [["Cu", "4e", 0, 0.3285, 0.25], ["Zn", "4e", 0, 0.6675, 0.25], ["Pd", "4a", 0, 0, 0], ["F", "8f", 0.1513, 0.4906, 0.3646], ["F", "8f", 0.1602, 0.1767, 0.8741], ["F", "8f", 0.1717, 0.1721, 0.3613]], "relaxed_in": "r²SCAN+U (U = 3 eV on Cu)", "starting_structure": "a calculated one from the Alexandria database"}, "values": {"filled_shells": {"Cu 3d": {"electrons_per_atom": 9.1, "centre_eV": -3.78, "lower_mark_eV": -6.4, "upper_mark_eV": -1.8}, "Zn 3d": {"electrons_per_atom": 10.0, "centre_eV": -4.32, "lower_mark_eV": -6.0, "upper_mark_eV": -2.3}, "Pd 4d": {"electrons_per_atom": 8.3, "centre_eV": -1.84, "lower_mark_eV": -5.2, "upper_mark_eV": -0.7}, "F 2p": {"electrons_per_atom": 5.7, "centre_eV": -4.18, "lower_mark_eV": -6.2, "upper_mark_eV": -1.9}}, "shares_within_0.3_eV_of_the_valence_band_top_percent": {"Pd 4d": 43, "F 2p": 43, "Cu 3d": 10, "Zn 3d": 2, "the rest": 3}, "shares_within_0.3_eV_of_the_conduction_band_bottom_percent": {"Pd 4d": 55, "Cu 3d": 24, "F 2p": 17, "the rest": 4}, "shares_of_the_highest_filled_state_percent": {"F 2p": 45, "Pd 4d": 39, "Cu 3d": 13, "Zn 3d": 1, "the rest": 2}, "shares_of_the_lowest_empty_state_percent": {"Pd 4d": 80, "F 2p": 13, "the rest": 7}, "other_spins_edge_below_the_valence_band_top_eV": 0.59, "other_spins_edge_above_the_conduction_band_bottom_eV": 0.25, "top_and_bottom_have_opposite_spins": true}, "ground_state": {"method": "r²SCAN+U", "program": "our DFT code", "energy_above_hull_meV_per_atom": 30, "magnetic_order": "ferrimagnetic"}, "notes_on_the_results": {"notes": ["The remaining notes are on the crystal's structure and ground state.", "The crystal's relaxation began in space group P-31c with 18 atoms in the primitive cell, and didn't keep that symmetry.", "The electrons with a U may settle in several states, and this is the lowest that a search found in this cell.", "The crystal has moments on Pd, which has no U, and in our tests on such compounds the gap in r²SCAN+U was typically a third of HSE06's."]}, "run_times": {"this_property": ["Our DFT code, r²SCAN+U single point with density of states (18 atoms, 108 k-points, 864-point k-mesh for the density of states, spin-polarised): 2.0 min on 16 vCPUs (AMD EPYC)."]}}